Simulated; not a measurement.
{"formula": "Y4MnOS6", "space_group": "P6_3mc", "property": "magnetocrystalline anisotropy and orbital moments", "method": {"name": "r²SCAN with spin–orbit coupling, in the projected form, by second variation", "program": "dft", "known_error": "On insulators with first-row d³ or high-spin d⁵ ions in our tests, it missed the measured anisotropy by up to 0.35 meV per magnetic atom. On eight of those in the DFT code, second variation missed by up to 0.13 meV, which was half of that crystal's measured value, and gave the wrong sign for one with a tiny anisotropy. r²SCAN has no unique form for spins that can tilt. On 60 random magnets with small cells, in the DFT code but with older PAW data and coarser k-meshes, the spin–orbit part in its multicollinear form, which we trust less, differed from the projected form's by a median of 21%, and had the other sign for 6. In the projected form, second variation came within 10% of self-consistent runs for 56 of the 58 of those that had both."}, "notes": ["These values belong to the calculated collinear order, which may well not be the real one, and another order would have others.", "The anisotropy is for 0 K, and includes the dipolar energy. We haven't tested the orbital moments against measurements.", "The remaining notes are on the crystal's structure and ground state.", "r²SCAN can choose the wrong magnetic order, or give one to a crystal that really has none."], "caution": "Some of these results are doubtful; see the notes after them.", "structure": {"cell": {"a": 9.089, "c": 6.547}, "sites": [["Y", "2b", "1/3", "2/3", 0], ["Y", "6c", 0.2001, 0.7999, 0.4685], ["Mn", "2a", 0, 0, 0.2978], ["O", "2b", "1/3", "2/3", 0.3418], ["S", "6c", 0.1274, 0.8726, 0.0728], ["S", "6c", 0.4663, 0.5337, 0.745]], "relaxed_in": "r²SCAN", "starting_structure": "a guess, made by putting other elements into another crystal's structure, and relaxing or resizing it with learned potentials"}, "values": {"anisotropy_constant_MJ_per_m3": -0.048, "anisotropy_energy_meV_per_magnetic_atom": -0.07, "easy_plane_at_right_angles_to": "c", "direction_is_clear_of_the_known_error": false, "orbital_moments_μB": {"spins along c": {"Mn": 0.007}, "spins along a": {"Mn": 0.006}}}, "ground_state": {"method": "r²SCAN", "program": "dft", "energy_above_hull_meV_per_atom": 53, "magnetic_order": "antiferromagnetic"}, "notes_on_the_results": {"notes": ["In the calculated order, spins are opposed in all of the Mn–Mn pairs at 3.27 Å. The real crystal's pattern can be another.", "Spin–orbit coupling is added to the collinear state by second variation. In r²SCAN the spin moments within atomic spheres are Mn ±4.21 μB. Without spin–orbit coupling, and on a rough k-mesh, the gap is about 2.1 eV.", "The spins come out lying in the plane at right angles to c. Along c they cost 0.070 meV per magnetic atom more, so K = −0.048 MJ/m³. In our tests on insulators semilocal functionals have missed by as much as this K, so which direction is easiest is in some doubt.", "In meV per magnetic atom, the energy along a less that along c is made of +0.010 from spin–orbit coupling in second variation and −0.080 from the dipolar fields between the atoms (without a sample's shape). Half the change in each element's spin–orbit energy is Y +0.011, Mn −0.003, O +0.000, S +0.002. That splits what two elements cause together equally between them, and would add up to the first part if second order were exact.", "Orbital moments are means over a site's atoms, projected on orthogonalised (Löwdin) atomic orbitals, in second variation, and positive where parallel to the atom's spin.", "The dipolar part is summed over the spin density of the run without spin–orbit coupling. It leaves out each atom's field on itself, taking an atom to be all the points that lie nearest to it. With touching spheres as the atoms, it would be −0.082 meV per magnetic atom, in place of −0.080.", "In its projected form, r²SCAN sees the spin density only along the direction that is being tested, so a tilt of the spins away from that direction has no exchange field.", "The finest k-mesh has 288 points, with a smearing of 0.05 eV. The directions are compared by their free energies at that smearing. The PAW data and the cutoff, of 594 eV, are the defaults of the DFT code.", "The remaining notes are on the crystal's structure and ground state.", "Without a U, the gap in r²SCAN of a compound with moments on an open d shell can be several times too narrow."]}, "run_times": {"this_property": ["r²SCAN single point (24 atoms, 36 k-points, spin-polarised): 24 s on 8 vCPUs (Intel Xeon).", "NumPy and SciPy, dipolar sum over the spin density: 18 s on 8 vCPUs (Intel Xeon).", "r²SCAN single point with force-theorem magnetic anisotropy, continued from the converged state (24 atoms, 36 k-points, 288-point k-mesh for the non-self-consistent bands, spin-polarised): 3.0 min on 8 vCPUs (Intel Xeon).", "Together these used 30 vCPU-minutes."]}}